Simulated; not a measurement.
{"formula": "YCuGa", "space_group": "Pnma", "property": "electric field gradients and quadrupole couplings", "method": {"name": "r²SCAN", "program": "dft", "known_error": "In our tests on 74 crystals, 83 quadrupole couplings of various elements lay typically 10% from the measured ones, and within 25% four times in five, though small ones can be far off."}, "notes": ["The gradients are for atoms at rest. Vzz is the tensor's principal value of largest size. A coupling is the size of eQVzz/h, for the isotope's tabulated quadrupole moment Q (Stone, IAEA, INDC(NDS)-0833, 2021)."], "caution": "Some of these results are doubtful; see the notes after them.", "structure": {"cell": {"a": 7.035, "b": 4.332, "c": 7.403}, "sites": [["Y", "4c", 0.0057, 0.25, 0.2144], ["Cu", "4c", 0.2974, 0.25, 0.9173], ["Ga", "4c", 0.2004, 0.25, 0.5862]], "relaxed_in": "r²SCAN", "starting_structure": "a calculated one from the Alexandria database"}, "values": {"sites": {"Y": {"Vzz_1e21_V_per_m2": 2.73, "asymmetry": 0.8}, "Cu": {"Vzz_1e21_V_per_m2": 3.56, "asymmetry": 0.24, "Vzz_axis": "at 86° to its shortest bond (to Ga)", "isotope": "63Cu", "quadrupole_coupling_size_MHz": 18.9, "highest_NQR_line_MHz": 9.55}, "Ga": {"Vzz_1e21_V_per_m2": 6.87, "asymmetry": 0.07, "isotope": "69Ga", "quadrupole_coupling_size_MHz": 28.4, "highest_NQR_line_MHz": 14.2}}}, "ground_state": {"method": "r²SCAN", "program": "dft", "energy_above_hull_meV_per_atom": 0, "magnetic_order": "none"}, "notes_on_the_results": {"notes": ["By Löwdin's projections, Cu's d orbitals hold 9.67 electrons, and dxy + dx²−y² − (dxz + dyz)/2 − dz² is −0.02, with z along the axis of Vzz. These counts move charge from anions to cations, so they compare only between sites with like neighbours, and to about 0.03 electron. A positive imbalance makes Vzz more positive, but uneven p orbitals, which aren't counted, often outweigh it.", "At Y and Ga, a coarser mesh of k-points may change the gradient by up to a quarter, or by 0.04 × 10²¹ V/m² where it is small."]}, "run_times": {"this_property": ["r²SCAN single point with electric field gradients, 2 runs (12 atoms): 11 s (400 k-points) and 18 s (840 k-points) on 16 vCPUs (AMD EPYC).", "r²SCAN single point (12 atoms, 400 k-points): 13 s on 16 vCPUs (AMD EPYC).", "Together these used 11 vCPU-minutes."]}}